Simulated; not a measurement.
{"formula": "C6H3OP", "space_group": "Pnma", "property": "electric field gradients and quadrupole couplings", "method": {"name": "r²SCAN+rVV10", "program": "dft", "known_error": "In our tests on 74 crystals, 83 quadrupole couplings of various elements lay typically 10% from the measured ones, and within 25% four times in five, though small ones can be far off."}, "notes": ["The gradients are for atoms at rest. Vzz is the tensor's principal value of largest size. A coupling is the size of eQVzz/h, for the isotope's tabulated quadrupole moment Q (Stone, IAEA, INDC(NDS)-0833, 2021). A site's number counts its element's sites in the structure's order.", "Our tests had no ²H. Where water or a CH₃, NH₃ or NH₄ group turns, a measured coupling is an average, and can be far smaller.", "The remaining notes are on the crystal's structure and ground state.", "In a crystal of molecules, the gap in r²SCAN+rVV10 was typically 35 to 45% narrower than by G₀W₀ in our tests."], "structure": {"cell": {"a": 6.759, "b": 9.63, "c": 9.12}, "sites": [["C", "4c", 0.1338, 0.25, 0.4749], ["C", "4c", 0.3086, 0.25, 0.5016], ["C", "8d", 0.11, 0.1078, 0.859], ["C", "8d", 0.1605, 0.0114, 0.783], ["H", "4c", -0.0216, 0.25, 0.4496], ["H", "8d", 0.2082, 0.5748, 0.7169], ["P", "4c", 0.0621, 0.25, 0.9698], ["O", "4c", 0.1815, 0.25, 0.1071]], "relaxed_in": "r²SCAN+rVV10", "starting_structure": "a measured one from the Crystallography Open Database"}, "values": {"sites": {"C1": {"Vzz_1e21_V_per_m2": -3.82, "asymmetry": 0.03}, "C2": {"Vzz_1e21_V_per_m2": -2.01, "asymmetry": 0.06}, "C3": {"Vzz_1e21_V_per_m2": -1.97, "asymmetry": 0.08}, "C4": {"Vzz_1e21_V_per_m2": -3.95, "asymmetry": 0.03}, "H1": {"Vzz_1e21_V_per_m2": 2.78, "asymmetry": 0.0, "isotope": "2H", "quadrupole_coupling_size_MHz": 0.192, "highest_NQR_line_MHz": 0.144}, "H2": {"Vzz_1e21_V_per_m2": 2.79, "asymmetry": 0.0, "isotope": "2H", "quadrupole_coupling_size_MHz": 0.193, "highest_NQR_line_MHz": 0.145}, "P": {"Vzz_1e21_V_per_m2": -2.75, "asymmetry": 0.11}, "O": {"Vzz_1e21_V_per_m2": 8.44, "asymmetry": 0.03, "Vzz_axis": "towards a neighbouring P", "isotope": "17O", "quadrupole_coupling_size_MHz": 5.22, "highest_NQR_line_MHz": 1.57}}}, "ground_state": {"method": "r²SCAN+rVV10", "program": "dft", "energy_above_hull_meV_per_atom": 800, "magnetic_order": "none"}, "notes_on_the_results": {"notes": ["Among the atoms of O, Vzz lies along 2 different directions.", "By Löwdin's projections, O's p orbital along the axis of Vzz holds 1.54 electrons, and the two across it 1.76 each on average. These counts move charge from anions to cations, so they compare only between sites with like neighbours, and to about 0.03 electron. In our tests such counts followed large changes of a gradient, but not always those of about 10%.", "The remaining notes are on the crystal's structure and ground state.", "Its volume ends 5% smaller than in the measured structure from which it began. The calculation leaves out thermal and zero-point expansion."]}, "run_times": {"this_property": ["r²SCAN+rVV10 single point with electric field gradients (44 atoms, 72 k-points): 15 s on 16 vCPUs (AMD EPYC).", "r²SCAN+rVV10 single point (44 atoms, 72 k-points): 19 s on 16 vCPUs (AMD EPYC).", "Together these used 9.1 vCPU-minutes."]}}